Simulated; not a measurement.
{"formula": "Zn8TeSe7", "space_group": "F-43m", "property": "phonon-limited carrier mobility", "of": {"carriers": "electrons"}, "method": {"name": "Iterated Boltzmann equation with all phonons and electron–phonon matrix elements in PBEsol at the structure given, dipoles and quadrupoles included, on bands that our own script fitted to HSE06's, without spin–orbit coupling", "program": "ABINIT 10.8.3, and our DFT code for HSE06's bands", "known_error": "It leaves out defects, dopants and two-phonon scattering, and in our tests on ten mobilities it gave 0.7 to 3.2 times the measured value, and typically 1.7 times."}, "notes": ["The mobility is the ordered model's. Order can split the bands' edges, and scattering by disorder is left out, so the disordered alloy's may be several times lower.", "The permittivities are PBEsol's, with its gap widened by 1.18 eV, as much as HSE06 widens it between PBEsol's edges. 1/ε∞ − 1/ε₀, together with the polar phonons' energy, sets how strongly those of long wavelength scatter. The polar phonons that scatter most may lie below the highest. At shorter wavelengths the scattering keeps more of PBEsol's own screening.", "The remaining notes are on the crystal's structure and ground state.", "The gap in r²SCAN is typically 20 to 30% too narrow, by our tests.", "With spin–orbit coupling a gap in r²SCAN is usually too narrow, so it needn't be nearer the real one than the gap without."], "caution": "Some of these results are doubtful; see the notes after them.", "values": {"drift_mobility_300K_cm2_per_V_s": 750, "weighted_mobility_300K_cm2_per_V_s": 38, "diffusion_coefficient_300K_cm2_per_s": 19, "momentum_relaxation_time_300K_fs": 62, "acoustic_branches_share_of_resistance_to_nearest_5_percent": 0, "conductivity_mass_300K_in_electron_masses": 0.14, "density_of_states_mass_of_all_valleys_300K_in_electron_masses": 0.14, "effective_density_of_states_300K_1e19_per_cm3": 0.13, "modelled_seebeck_coefficient_at_1e18_per_cm3_300K_microvolt_per_K": -210, "modelled_highest_power_factor_300K_microwatt_per_cm_K2": 5.6, "electronic_permittivity": 6.4, "static_permittivity": 9.5, "highest_phonon_energy_meV": 30}, "structure": {"cell": {"a": 11.449}, "sites": [["Zn", "16e", 0.1299, 0.1299, 0.1299], ["Zn", "16e", 0.6247, 0.6247, 0.6247], ["Te", "4a", 0, 0, 0], ["Se", "4b", 0.5, 0.5, 0.5], ["Se", "24g", 0.5005, 0.25, 0.25]], "relaxed_in": "r²SCAN", "starting_structure": "an ordered model of a disordered alloy, made by putting other elements into a structure from the Materials Project or the Crystallography Open Database and relaxing it with the learned potential PET-OMat"}, "ground_state": {"method": "r²SCAN", "program": "our DFT code", "energy_above_hull_meV_per_atom": 13, "magnetic_order": "none"}, "notes_on_the_results": {"notes": ["The electrons lie in one valley at Γ.", "The Seebeck coefficient and the power factor are from a model with these carriers alone, in which the conductivity is a power of the energy, fitted to the Boltzmann equation's solution. The power factor is the highest within the doping that the model covers, at about 2 × 10¹⁸ per cm³. The model leaves out scattering by dopants, screening by their carriers, and phonon drag. In our tests on 19 samples of seven crystals, within the doping that it covers, the model gave 0.3 to 1.4 times the measured Seebeck coefficients, and typically 0.8 times. It gave 1.2 to 6 times four measured power factors.", "With PBEsol's own bands (conductivity mass 0.097 mₑ) and electronic permittivity (7.8), the mobility would be about 2.3 times as high. With a third as many wavevectors for the carriers, the mobility is 15% higher, so a finer mesh would probably lower it further.", "PBEsol's direct gap at the edge is only 0.94 eV, so it mixes the valence and conduction states too much, which tends to make the mobility too high."]}, "run_times": {"this_property": ["ABINIT, PBEsol search for band valleys with its ground state (16 atoms): 40 min on 32 vCPUs (AMD EPYC).", "ABINIT, PBEsol DFPT electron–phonon coupling with its ground state and iterative Boltzmann mobilities (16 atoms, 2×2×2 q-mesh, k-meshes up to 68×68×68 near the band edge): 5.2 h on 60 vCPUs (AMD EPYC)."]}}